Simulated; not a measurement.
{"formula": "BaSiTe3", "space_group": "P-1", "property": "band gap under pressure", "method": {"name": "r²SCAN+rVV10, from cells of slightly less and more volume with the shape and atoms relaxed, at 0 K", "program": "dft", "known_error": "In our tests of r²SCAN on nine mostly stiff crystals without moments, the gap's dE/d ln V was on average 1.0 eV from the measured one and its dE/dP 7 meV per GPa, though a soft crystal's error per GPa can be many times that."}, "notes": ["The slopes leave out spin–orbit coupling, which can change them.", "The remaining notes are on the crystal's structure and ground state.", "Without spin–orbit coupling, a narrow gap in r²SCAN+rVV10 of a compound of Sb, Te, Hg or Tl can be too wide as well as too narrow.", "With spin–orbit coupling a gap in r²SCAN+rVV10 is usually too narrow, so it needn't be nearer the real one than the gap without."], "caution": "Some of these results are doubtful; see the notes after them.", "values": {"gap_slope_with_pressure_meV_per_GPa": null, "gap_slope_with_log_volume_eV": null, "least_direct_gap_slope_with_log_volume_eV": null, "hydrostatic_bulk_modulus_GPa": 18.1}, "structure": {"cell": {"a": 5.687, "b": 7.865, "c": 8.111, "alpha": 79.79, "beta": 86.97, "gamma": 88.45}, "sites": [["Ba", "2i", 0.2344, 0.1646, 0.182], ["Si", "2i", 0.0003, 0.3271, 0.6556], ["Te", "2i", 0.2243, 0.608, 0.615], ["Te", "2i", 0.2399, 0.7026, 0.0779], ["Te", "2i", 0.2644, 0.0784, 0.6337]], "relaxed_in": "r²SCAN+rVV10", "starting_structure": "a calculated one from the Alexandria database"}, "ground_state": {"method": "r²SCAN+rVV10", "program": "dft", "energy_above_hull_meV_per_atom": 65, "band_gap_eV": 1.2, "band_gap_with_spin_orbit_eV": 1.09, "magnetic_order": "none"}, "notes_on_the_results": {"notes": ["With 2% less and more volume (steps of 0.02 in ln V), and the shape and atoms relaxed, the pressure changes by +0.39 and −0.33 GPa, which is a bulk modulus of 18.1 GPa. Each 1% of volume changes a by 0.40%, b by 0.29% and c by 0.39%, and the angles too.", "The r²SCAN+rVV10 gap changes by −112 meV when squeezed and by +100 meV when stretched. Those make no single slope. The squeezed side alone gives a dE/d ln V of 5.61 eV and the stretched side 5.02, and neither counts as a result.", "The least direct gap changes by −118 meV when squeezed and by +106 meV when stretched. Those make no single slope. The squeezed side alone gives a dE/d ln V of 5.91 eV and the stretched side 5.28, and neither counts as a result."]}, "run_times": {"this_property": ["r²SCAN+rVV10 relaxation in a fixed cell, 11 runs (10 atoms, 120 k-points): from 19 s (3 steps) to 46 s (5 steps) on 16 vCPUs (AMD EPYC), summing to 6.1 min.", "r²SCAN+rVV10 single point with band energies, 3 runs (10 atoms, 36 k-points, bands at 77 k-points): 11 to 13 s each on 16 vCPUs (AMD EPYC), summing to 37 s.", "Together these used 1.8 vCPU-hours."]}}